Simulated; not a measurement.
{"formula": "La3P2Te", "space_group": "P-3m1", "property": "optical response and colour of a metal", "method": {"name": "r²SCAN+rVV10", "program": "dft", "known_error": "In our tests on 21 metals, its reflectance near 633 nm missed the measured one by 4 percentage points in the median, but by 19 to 28 in copper, TiN and AuAl₂, and in an earlier test by 38 in VN."}, "notes": ["The spectrum is that of independent particles, without local fields or spin–orbit coupling. The free electrons' damping isn't calculated, but taken as 0.1 eV. The transitions between bands are smeared by 0.1 eV, and their lifetimes, which would smooth peaks and dips, are left out.", "A reflectance is a flat surface's at normal incidence, and the colour is that of its mirror reflection in daylight. They and ε are means over polarisations. The film is free-standing and has that mean ε, and the sunlight is AM1.5G. The sphere is far smaller than the wavelength, and a value for a range is a mean over photon energy.", "r²SCAN+rVV10 misplaces the f levels of La, so the transitions from or to them are unreliable.", "The lowest plasmon is taken as the first energy at which ε₁ rises through zero with an ε₂ under 2, or under 5 if that zero is sharp. The strongest peak of energy loss can lie far higher."], "values": {"unscreened_plasma_energy_of_free_electrons_eV": 2.99, "least_unscreened_plasma_energy_over_polarisations_eV": 1.66, "polarisation_of_plasmon_and_onset": "across c", "lowest_plasmon_eV": 1.21, "interband_onset_eV": 0.44, "width_of_clear_window_above_plasmon_eV": 0.59, "reflectance_percent": {"450 nm": 31, "550 nm": 29, "633 nm": 27, "650 nm": 26}, "permittivity_at_633_nm": {"ε1": 9.3, "ε2": 2.5}, "interband_ε2": {"0.5 eV": 6.9, "0.75 eV": 20, "1 eV": 4.8, "1.25 eV": 2.1, "1.5 eV": 1.1, "2 eV": 2.8, "3 eV": 7.6, "5 eV": 8.0}, "colour_CIELAB": {"L*": 61, "a*": -1, "b*": -3, "C*": 3}, "sunlight_absorbed_by_an_opaque_piece_percent": 66, "daylight_through_a_10_nm_film_percent": 55, "width_of_hyperbolic_range_eV": 0.26, "absorption_of_a_small_sphere_in_water_um2_per_um3": {"400 to 700 nm": 7.5, "700 to 1350 nm": 12}, "mean_interband_ε2_from_800_to_2500_nm": 7.9}, "structure": {"cell": {"a": 4.333, "c": 10.893}, "sites": [["La", "1a", 0, 0, 0], ["La", "2d", "1/3", "2/3", 0.3038], ["P", "2d", "1/3", "2/3", 0.8395], ["Te", "1b", 0, 0, 0.5]], "relaxed_in": "r²SCAN+rVV10", "starting_structure": "a calculated one from the Open Quantum Materials Database"}, "ground_state": {"method": "r²SCAN+rVV10", "program": "dft", "energy_above_hull_meV_per_atom": 0, "magnetic_order": "none"}, "notes_on_the_results": {"notes": ["The free electrons' plasma energy is 2.99 eV (3.5 across c and 1.7 along c). The plasmon is given for light polarised across c, where the crystal conducts best. With the transitions between bands, the lowest plasmon lies at 1.21 eV, where that polarisation's ε₁ rises through zero and ε₂, with the free electrons' part, is 1.6. By axis, the lowest plasmons are: 1.21 eV across c and none under 8 eV (a zero at 0.28 eV is too damped) along c.", "Up to 8 eV, the mean ε₂ of the transitions between bands has local peaks of 23 at 0.7 eV, 10 at 4.4 eV and 9.1 at 6.4 eV. For light polarised across c, the ε₂ of the transitions between bands first reaches 1 at 0.44 eV. It stays under 1 from the plasmon up to 1.80 eV, which is a clear window of 0.59 eV.", "Between 0.5 and 5 eV, a small sphere of it in water absorbs with its most prominent peak at 1.07 eV, where its cross-section for each volume is 35 μm² per μm³ and ε is −2.9 + 2.3i for the polarisation that absorbs most. By 5 eV that cross-section has risen further, to 49. The sphere's plasmon needs ε₁ near −3.5 and a small ε₂.", "From 0.32 eV to 0.58 eV the crystal is hyperbolic: ε₁ is negative for one polarisation and positive for another, and in both larger in size than ε₂. The loss matters least at 0.41 eV, where ε is −54 + 17i across c and 25 + 6.7i along c. Its lower end is set by the positive ε₁, and just beyond it ε is 6.3 + 8.5i along c. Its upper end is set by the positive ε₁, and just beyond it ε is 38 + 40i along c."]}, "run_times": {"this_property": ["r²SCAN+rVV10 single point with independent-particle optics (6 atoms, 400 k-points, 85 empty bands): 16 min on 4 vCPUs (AMD EPYC)."]}}